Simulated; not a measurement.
{"formula": "BaSrNF", "space_group": "R3m", "property": "effective masses", "method": {"name": "r²SCAN without spin–orbit coupling or phonons, as the bare bands' conductivity masses, averaged over each edge's carriers at 300 K", "program": "The DFT code and BoltzTraP2 26.3.1", "known_error": "We have no test on bands as narrow as its holes', whose masses depend strongly on the functional, and whose real carriers often hop as small polarons, while in our tests the electrons' masses of 12 semiconductors were 8% off HSE06's."}, "notes": ["A carrier's mass is the harmonic mean over directions.", "The distance to the next band is the least at one k-point, among the states within 0.1 eV of the edge.", "Values are capped at 50 mₑ. A heavier mass is only rough, and the interpolation's noise can make it far too light.", "Coordinates of k are in the reciprocal axes of the conventional cell.", "The remaining notes are on the crystal's structure and ground state.", "The gap in r²SCAN is typically 20 to 30% too narrow, by our tests."], "caution": "Some of these results are doubtful; see the notes after them.", "structure": {"cell": {"a": 3.795, "c": 19.904}, "sites": [["Ba", "3a", 0, 0, 0], ["Sr", "3a", 0, 0, 0.1864], ["N", "3a", 0, 0, 0.5921], ["F", "3a", 0, 0, 0.776]], "relaxed_in": "r²SCAN", "starting_structure": "a calculated one from the Alexandria database"}, "values": {"electron_mass_mₑ": 0.54, "electron_masses_by_direction_mₑ": {"in the ab plane": 0.48, "along c": 0.71}, "electron_density_of_states_mass_mₑ": 0.64, "effective_density_of_conduction_states_at_300_K_per_cm3": 1.3e+19, "conduction_bottom_at": "Γ", "distance_to_the_next_conduction_band_eV": 1.22, "hole_mass_mₑ": 12, "hole_masses_by_direction_mₑ": {"in the ab plane": 8.2, "along c": "over 50"}, "hole_density_of_states_mass_mₑ": 34, "effective_density_of_valence_states_at_300_K_per_cm3": 5e+21, "valence_top_at": "zone-boundary point k = (0, 0.5, 1)", "distance_to_the_next_valence_band_eV": 0.03}, "ground_state": {"method": "r²SCAN", "program": "dft", "energy_above_hull_meV_per_atom": 16, "magnetic_order": "none"}, "notes_on_the_results": {"notes": ["Holes, whose edge lies at the zone-boundary point k = (0, 0.5, 1): 8.22 mₑ in the ab plane and 73 along c, with a harmonic mean of 11.7. Their density-of-states mass, with all bands and valleys, is 34.1 mₑ. At the edge's own wavevector, the next band lies 0.14 eV lower. Among the states within 0.1 eV of the edge, that vertical distance falls to about 0.03 eV.", "HSE06 puts the valence top near k = (0.33, 0.33, 0), so the holes' masses may differ from these."]}, "run_times": {"this_property": ["r²SCAN single point with band energies, 6 runs (4 atoms, 108 k-points): from 5 s (bands at 1 k-point) to 17 s (bands at 320 k-points) on 4 vCPUs (AMD EPYC), summing to 63 s.", "BoltzTraP2, band interpolation and Boltzmann transport (4 atoms, 4 bands, 517 irreducible k-points): 11 s on 4 vCPUs (Intel Xeon).", "Together these used 4.9 vCPU-minutes."]}}